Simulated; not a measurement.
{"formula": "La3Ru2Sn3", "space_group": "C2/m", "property": "optical response and colour of a metal", "method": {"name": "r²SCAN", "program": "dft", "known_error": "In our tests on 21 metals, its reflectance near 633 nm missed the measured one by 4 percentage points in the median, but by 19 to 28 in copper, TiN and AuAl₂, and in an earlier test by 38 in VN."}, "notes": ["The spectrum is that of independent particles, without local fields or spin–orbit coupling. The free electrons' damping isn't calculated, but taken as 0.1 eV. The transitions between bands are smeared by 0.1 eV, and their lifetimes, which would smooth peaks and dips, are left out.", "A reflectance is a flat surface's at normal incidence, and the colour is that of its mirror reflection in daylight. They and ε are means over polarisations. The film is free-standing and has that mean ε, and the sunlight is AM1.5G. The sphere is far smaller than the wavelength, and a value for a range is a mean over photon energy.", "r²SCAN misplaces the f levels of La, so the transitions from or to them are unreliable.", "The lowest plasmon is taken as the first energy at which ε₁ rises through zero with an ε₂ under 2, or under 5 if that zero is sharp. The strongest peak of energy loss can lie far higher. Over 8 eV ε₁ often grazes zero, so the plasmon can be many eV wide, and another zero could have counted. Its energy hasn't been tested against measurement."], "structure": {"cell": {"a": 16.809, "b": 4.826, "c": 5.199, "beta": 98.56}, "sites": [["La", "2a", 0, 0, 0], ["La", "4i", 0.1684, 0, 0.5737], ["Ru", "4i", 0.2074, 0, 0.0963], ["Sn", "2d", 0, 0.5, 0.5], ["Sn", "4i", 0.3598, 0, 0.9477]], "relaxed_in": "r²SCAN", "starting_structure": "a calculated one from the Alexandria database"}, "values": {"unscreened_plasma_energy_of_free_electrons_eV": 2.85, "least_unscreened_plasma_energy_over_polarisations_eV": 2.32, "polarisation_of_plasmon_and_onset": "in the direction in which the crystal conducts best", "lowest_plasmon_eV": 13.01, "interband_onset_eV": null, "reflectance_percent": {"450 nm": 50, "550 nm": 53, "633 nm": 53, "650 nm": 52}, "permittivity_at_633_nm": {"ε1": 2.3, "ε2": 21}, "interband_ε2": {"0.5 eV": 53, "0.75 eV": 42, "1 eV": 34, "1.25 eV": 28, "1.5 eV": 27, "2 eV": 21, "3 eV": 15, "5 eV": 8.9}, "colour_CIELAB": {"L*": 77, "a*": 0, "b*": 3, "C*": 3}, "sunlight_absorbed_by_an_opaque_piece_percent": 45, "daylight_through_a_10_nm_film_percent": 23, "width_of_hyperbolic_range_eV": 0.0, "absorption_of_a_small_sphere_in_water_um2_per_um3": {"400 to 700 nm": 15, "700 to 1350 nm": 5.0}, "mean_interband_ε2_from_800_to_2500_nm": 35}, "ground_state": {"method": "r²SCAN", "program": "dft", "energy_above_hull_meV_per_atom": 21, "magnetic_order": "none"}, "notes_on_the_results": {"notes": ["The free electrons' plasma energy is 2.85 eV (3.1 at 44° from c, 3.0 at 35° from a and 2.3 along b). The plasmon is given for light polarised in the direction in which the crystal conducts best. That polarisation's ε₁ first rises through zero at 0.61 eV, but with an ε₂ of 41 that is too damped to count as a plasmon. The lowest zero that is sharp, or has little loss, is the plasmon at 13.01 eV.", "For light polarised in the direction in which the crystal conducts best, the ε₂ of the transitions between bands is already over 1 at 0.3 eV, the lowest energy that is looked at, so no onset is given. A clear window, in which it stays under 1 just above the plasmon, is looked for only where the plasmon lies under 5 eV.", "At 633 nm, by axis, ε is −1.0 + 23i at 49° from c, 1.9 + 23i at 41° from a and 5.9 + 18i along b. Depending on the polarisation, the reflectance runs from 48 to 59%, a contrast of 11 points.", "The absorption of a small sphere of it in water has no strong, clear peak between 0.5 and 5 eV, but rises to 59 μm² per μm³ by 5 eV. The sphere's plasmon needs ε₁ near −3.5 and a small ε₂.", "From 0.34 eV to 1.31 eV, ε₁ is negative for one polarisation and positive for another, and that is the widest of several such stretches. But to count as hyperbolic it has to be larger in size than ε₂ in both, and no such range is 0.05 eV wide. Within that stretch it comes nearest at 0.52 eV, where ε is −14 + 55i at 29° from a and 10 + 39i along b."]}, "run_times": {"this_property": ["r²SCAN single point with independent-particle optics (8 atoms, 288 k-points, 104 empty bands, k·p interpolation between the k-points): 32 min on 16 vCPUs (AMD EPYC)."]}}